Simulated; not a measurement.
{"formula": "YFe2BC", "space_group": "Cmcm", "property": "magnetocrystalline anisotropy and orbital moments", "method": {"name": "r²SCAN with spin–orbit coupling, in the projected form, by second variation, summed by tetrahedra, without the spins' canting", "program": "dft", "known_error": "On 20 ferromagnetic metals in our tests, given their measured structures and orders, it had the measured easy direction for 16 and the anisotropy constant within a factor of two for 10, but another order can reverse its sign. r²SCAN has no unique form for spins that can tilt. On 60 random magnets with small cells, in the DFT code but with smearing, older PAW data and coarser k-meshes, the spin–orbit part in its multicollinear form, which we trust less, differed from the projected form's by a median of 21%, and had the other sign for 6."}, "notes": ["The anisotropy is for 0 K, and includes the dipolar energy. We haven't tested the orbital moments against measurements.", "The remaining notes are on the crystal's structure and ground state.", "r²SCAN puts the magnetic metals Cr, Fe and Co too low in energy beside many of their compounds, so one that has been made can seem unstable, most of all where that element is among its competing phases.", "r²SCAN can give a metal moments that are too large, or that the real one lacks, and can choose the wrong order."], "structure": {"cell": {"a": 3.454, "b": 10.21, "c": 6.761}, "sites": [["Y", "4c", 0, 0.4565, 0.25], ["Fe", "8f", 0, 0.1754, 0.0627], ["B", "4c", 0, 0.732, 0.25], ["C", "4a", 0, 0, 0]], "relaxed_in": "r²SCAN", "starting_structure": "a calculated one from the Alexandria database"}, "values": {"anisotropy_constant_MJ_per_m3": 1.35, "anisotropy_energy_meV_per_magnetic_atom": 0.25, "easy_axis": "b", "hard_axis": "c", "direction_is_clear_of_the_k_point_error": true, "orbital_moments_μB": {"spins along b": {"Fe": 0.058, "B": -0.005}, "spins along a": {"Fe": 0.03, "B": -0.002}}}, "ground_state": {"method": "r²SCAN", "program": "dft", "energy_above_hull_meV_per_atom": 101, "magnetic_order": "antiferromagnetic"}, "notes_on_the_results": {"notes": ["In the calculated order, spins are parallel out to 3.45 Å, and opposed in all of the Fe–Fe pairs at 3.68 Å and in none at 4.09 Å. The real crystal's pattern can be another.", "Spin–orbit coupling is added to the collinear state by second variation. In r²SCAN the spin moments within atomic spheres are Fe ±1.98, B ±0.19 μB.", "The easiest direction is b. Spins along a cost 0.251 meV per magnetic atom more, and along c, the hardest, 0.360. The barrier between the first two is K = 1.35 MJ/m³, to within about 0.02 from the k-points and how they are summed.", "In meV per magnetic atom, the energy along a less that along b is made of +0.301 from spin–orbit coupling in second variation with smearing, +0.007 from removing the smearing and −0.057 from the dipolar fields between the atoms (without a sample's shape). Half the change in each element's spin–orbit energy is Y +0.020, Fe +0.281, B +0.000, C −0.001. That splits what two elements cause together equally between them, and would add up to the first part if second order were exact.", "Orbital moments are means over a site's atoms, projected on orthogonalised (Löwdin) atomic orbitals, in second variation, and positive where parallel to the atom's spin.", "The dipolar part is summed over the spin density of the run without spin–orbit coupling. It leaves out each atom's field on itself, taking an atom to be all the points that lie nearest to it. With touching spheres as the atoms, it would be −0.062 meV per magnetic atom, in place of −0.057.", "In its projected form, r²SCAN sees the spin density only along the direction that is being tested, so a tilt of the spins away from that direction has no exchange field. Symmetry lets the spins cant when they lie along some of these directions. The projected form leaves out the energy of that canting, which can exceed the whole anisotropy, and reverse its sign.", "The finest k-mesh has 1,296 points. The directions' energies are summed on it by tetrahedra, which have no smearing but converge more slowly with the k-mesh. The density, the spin and orbital moments and the elements' shares have a Gaussian smearing of 0.1 eV. The PAW data and the cutoff, of 561 eV, are the defaults of the DFT code."]}, "run_times": {"this_property": ["r²SCAN single point (20 atoms, 162 k-points, spin-polarised): 17 s on 8 vCPUs (Intel Xeon).", "NumPy and SciPy, dipolar sum over the spin density: 6 s on 8 vCPUs (Intel Xeon).", "r²SCAN single point with force-theorem magnetic anisotropy, continued from the converged state (20 atoms, 162 k-points, 1,296-point k-mesh for the non-self-consistent bands, spin-polarised): 4.4 min on 8 vCPUs (Intel Xeon).", "Together these used 38 vCPU-minutes."]}}